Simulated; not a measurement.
{"formula": "NiPdGaF6", "space_group": "C2/c", "property": "magnetic ground state among collinear orders", "method": {"name": "r²SCAN+U (U = 2.4 eV on Ni)", "program": "dft", "known_error": "On oxides and halides with a U in our tests, it told rightly whether a magnet has a net moment or is an antiferromagnet in 158 of 184, missed measured ordered moments by 0.3 μB on average, and gave an order to 10 of 11 that really have none. Its competing phases and elements may have used any of our builds. Put on one zero, their energies agreed within 0.13 meV per atom in nine of ten, but about one magnetic run in fifty ended in another state."}, "notes": ["The moments are spins alone, and a site's is that within a sphere whose radius is about 0.4 of its atom's shortest bond.", "A label such as F3 counts that element's sites, in the structure's order."], "caution": "Some of these results are doubtful; see the notes after them.", "values": {"magnetic_order": "antiferromagnetic", "kind_of_order_is_decided_in_this_method": false, "net_moment_μB_per_formula_unit": 0.0, "site_moments_μB": {"Ni": [1.74, -1.74], "Pd": [0.82, -0.82], "F3": [0.03, -0.03]}, "list_of_orders_from_another_structure_or_filling": [{"order": "spins opposed in 1/3 of the Ni–Pd pairs at 3.92 Å, none of the Pd–Pd pairs at 5.02 Å and 2/3 of the Ni–Ni pairs at 5.21 Å", "energy_meV_per_magnetic_atom": -57}, {"order": "the ground state's order (spins opposed in 2/3 of the Ni–Pd pairs at 3.92 Å, none of the Pd–Pd pairs at 5.02 Å and 2/3 of the Ni–Ni pairs at 5.21 Å)", "energy_meV_per_magnetic_atom": -56}, {"order": "spins opposed in half of the Ni–Pd pairs at 3.92 Å, all of the Pd–Pd pairs at 5.02 Å and 2/3 of the Ni–Ni pairs at 5.21 Å", "energy_meV_per_magnetic_atom": -54}, {"order": "Ni opposed to Pd (spins opposed in all of the Ni–Pd pairs at 3.92 Å, none of the Pd–Pd pairs at 5.02 Å and none of the Ni–Ni pairs at 5.21 Å)", "energy_meV_per_magnetic_atom": -2.1}, {"order": "parallel spins", "energy_meV_per_magnetic_atom": 0}]}, "structure": {"cell": {"a": 5.18, "b": 9.058, "c": 10.263, "beta": 94.54}, "sites": [["Ni", "4e", 0, 0.3722, 0.25], ["Pd", "4a", 0, 0, 0], ["Ga", "4e", 0, 0.7057, 0.25], ["F", "8f", 0.1499, 0.4538, 0.8523], ["F", "8f", 0.1867, 0.1472, 0.8552], ["F", "8f", 0.2151, 0.2221, 0.3497]], "relaxed_in": "r²SCAN+U (U = 2.4 eV on Ni)", "starting_structure": "a calculated one from the Alexandria database"}, "ground_state": {"method": "r²SCAN+U", "program": "dft", "energy_above_hull_meV_per_atom": 139}, "notes_on_the_results": {"notes": ["By their coarse meshes of k-points, the list's energies can be several meV off.", "The crystal's relaxation began in space group P-31c with 18 atoms in the primitive cell, and didn't keep that symmetry.", "The magnetic order is undecided, since the lowest states are too close to rank with confidence. One of them has a net moment of 1.0 μB per formula unit, and the values are for another. Spins are opposed in all of the Ni–Pd pairs at 3.69 Å and in all at 3.96 Å. The spins form alternating (100) layers, 2.6 Å apart.", "This is the lowest state found from 13 collinear starts. The list's distances and energies, per Ni or Pd atom, are from rougher runs with fewer k-points, on the structure to which parallel spins first relaxed. With the two compared states relaxed and with the full k-points, this state lies 7.9 meV per Ni or Pd atom below parallel spins. The order that is lowest in the list has no final run to set against this one, so the pattern of the opposed spins is in doubt. The gap depends on the order: in r²SCAN+U and on the same k-points, another state, with a net moment of 1.0 μB per formula unit, has a gap that is 0.08 eV narrower. The list leaves out further states, from −1.1 up. In the list, the states at −2.1 and 0 are metals.", "The starting structure's symmetry leaves electrons in a partly filled degenerate level, which this order's lower symmetry splits. Parallel spins weren't found with the same distortion, so the small difference between the two may hold more than a coupling of the spins.", "The list is from before parallel spins gained 135 meV per Ni or Pd atom, so its differences hold much of that gain, and aren't couplings of the spins.", "The crystal has moments on Pd, which has no U, and in our tests on such compounds the gap in r²SCAN+U was typically a third of HSE06's."]}}